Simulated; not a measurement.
{"formula": "Gd(OH)2I", "space_group": "P2_1/m", "property": "relaxed structure and formation energy", "method": {"name": "r²SCAN+rVV10", "program": "dft", "known_error": "On layered crystals in our tests, it missed measured formation enthalpies by 0.08 eV per atom and volumes by 1.9% on average. Its competing phases and elements may have used any of our builds. Put on one zero, their energies agreed within 0.13 meV per atom in nine of ten, but about one magnetic run in fifty ended in another state."}, "notes": ["A learned potential took the relaxation's first steps, and DFT finished it. No distortion of lower symmetry was looked for, except any that an order of spins or orbitals brings, so the crystal may be unstable against one.", "The values with spin–orbit coupling rest on a further run, with no atom moved and the spins started along c. All the others leave it out.", "The hull is built from a list of measured and predicted phases of these elements, in the same method. Most of those were relaxed by a learned potential and then loosely by DFT, which in a few left the potential's cell as it was.", "The formation energy leaves out zero-point energy, which matters with so much hydrogen.", "A label such as O1 counts that element's sites, in the structure's order.", "Our list of phases has no other structure of this formula, so none was compared.", "Its gap is called direct or indirect in the zone of the magnetic cell, which is twice as large as the crystal's primitive cell and folds its bands.", "The gap in r²SCAN+rVV10 is typically 20 to 30% too narrow, by our tests.", "With spin–orbit coupling a gap in r²SCAN+rVV10 is usually too narrow, so it needn't be nearer the real one than the gap without.", "r²SCAN+rVV10 can choose the wrong magnetic order, or give one to a crystal that really has none."], "structure": {"cell": {"a": 6.342, "b": 3.86, "c": 7.448, "beta": 109.44}, "sites": [["Gd", "2e", 0.2081, 0.25, 0.3997], ["O", "2e", 0.0555, 0.25, 0.6468], ["O", "2e", 0.6071, 0.25, 0.4314], ["H", "2e", 0.1591, 0.25, 0.7764], ["H", "2e", 0.612, 0.25, 0.3028], ["I", "2e", 0.7198, 0.25, 0.9248]], "relaxed_in": "r²SCAN+rVV10", "before_relaxation": {"source": "a calculated one, made by putting other elements into a structure from the Materials Project or the Crystallography Open Database and relaxing it with the learned potential PET-OMat", "space_group": "P2_1/m", "cell": {"a": 6.461, "b": 3.855, "c": 7.475, "beta": 107.04}, "sites": [["Gd", "2e", 0.2145, 0.25, 0.403], ["O", "2e", 0.0487, 0.25, 0.6466], ["O", "2e", 0.607, 0.25, 0.4289], ["H", "2e", 0.1439, 0.25, 0.7758], ["H", "2e", 0.6162, 0.25, 0.3003], ["I", "2e", 0.7237, 0.25, 0.9304]]}}, "values": {"formation_energy_eV_per_atom": -2.046, "energy_above_hull_meV_per_atom": 0, "cohesive_energy_eV_per_atom": 4.73, "band_gap_eV": 2.57, "gap_is_direct": false, "least_direct_gap_eV": 2.58, "density_g_per_cm3": 6.14, "volume_Å3_per_atom": 14.33, "magnetic_order": "antiferromagnetic", "kind_of_order_is_decided_in_this_method": true, "net_moment_μB_per_formula_unit": 0.0, "formation_energy_with_spin_orbit_eV_per_atom": -2.041, "band_gap_with_spin_orbit_eV": 2.19, "dimensions_of_bonding": 2, "is_polar": false, "nearest_neighbours_Å": {"O–H": 0.97, "Gd–O": 2.35, "H–I": 2.85}, "neighbours": {"Gd": "6 O at 2.35 to 2.50 Å and 2 I at 3.24 Å [1 more I at 3.85 Å]", "O1": "1 H at 0.97 Å and 3 Gd (1 at 2.35 and 2 at 2.50 Å)", "O2": "1 H at 0.97 Å and 3 Gd (2 at 2.39 and 1 at 2.46 Å)", "H1": "1 O at 0.97 Å, facing 2 I at 2.85 Å (O–H···I 134°)", "H2": "1 O at 0.97 Å, facing 1 I at 3.11 Å (O–H···I 170°)", "I": "2 H at 2.85 Å (bonded to other atoms) and 2 Gd at 3.24 Å (Gd–I–Gd 73°)"}, "shortest_distances_of_other_pairs_Å": {"Gd–Gd": 3.86}, "lowest_mixture_of_other_formulas": [{"formula": "GdI3·9H2O", "space_group": "Pmmn", "share_of_atoms": 0.431, "formation_energy_eV_per_atom": -1.187, "structure_is_from": "the Materials Project"}, {"formula": "GdOI", "space_group": "P4/nmm", "share_of_atoms": 0.375, "formation_energy_eV_per_atom": -2.996, "structure_is_by_analogy": true}, {"formula": "Gd(OH)3", "space_group": "P6_3/m", "share_of_atoms": 0.194, "formation_energy_eV_per_atom": -2.112, "structure_is_from": "the Materials Project"}], "energy_above_that_mixture_meV_per_atom": -1}, "notes_on_the_results": {"notes": ["The lowest orders that were compared lie within 1 meV per magnetic atom of each other, so in this method the crystal would order only below about 10 K, if at all, unless other pairs of spins couple more strongly.", "Through its 6 O and 2 I, Gd shares faces with 2 Gd, and edges with 4 Gd.", "The strongest bonds, judged by their lengths, form layers, and the shortest contact between those is H–I at 2.85 Å. Between atoms other than H it is O–I at 3.59 Å.", "The formation energy is relative to ferromagnetic hcp Gd, O₂ molecules, H₂ molecules and solid I₂."]}, "run_times": {"relaxation_and_ground_state": ["The learned potential PET-OMat, first guess at the structure, which DFT may not use (12 atoms): 8 s on 4 vCPUs (AMD EPYC).", "r²SCAN+rVV10 single point, 7 runs (12 atoms, spin-polarised): from 12 s (48 k-points, light settings) to 26 s (60 k-points, light settings) on 4 vCPUs (Intel Xeon), summing to 2.2 min.", "r²SCAN+rVV10 single point, 10 runs (24 atoms, spin-polarised, light settings): from 5 s (24 k-points) to 14 s (30 k-points) on 16 vCPUs, summing to 87 s.", "r²SCAN+rVV10 relaxation, 4 runs (spin-polarised): from 13 s (12 atoms, 50 k-points, 9 steps) to 43 s (24 atoms, 120 k-points, 2 steps) on 16 vCPUs (Intel Xeon), summing to 94 s.", "r²SCAN+rVV10 single point with band energies, 3 runs (24 atoms, spin-polarised): from 11 s (24 k-points, bands at 13 k-points) to 70 s (120 k-points, bands at 113 k-points) on 16 vCPUs (Intel Xeon), summing to 2.0 min.", "r²SCAN+rVV10+SOC single point with band energies, 2 runs (24 atoms, 24 k-points): 40 s (bands at 13 k-points) and 56 s (with a search for the band edges over many further k-points) on 16 vCPUs (Intel Xeon).", "Together these used 1.9 vCPU-hours."]}}